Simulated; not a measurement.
{"series": "A molecule breaks one of a surface atom's bonds (the etchant: X₂; the proton's relay: none; the surface: Si(111), with one H on each top Si atom; the site: 1; the bond: to *Si (a back bond); the atom's end groups: X; the atom's bonds to the solid: 3)", "what_changes": "the halogen X", "about": "These values are gathered from the members' own records, and the series may have further members that aren't given here. A pair of members is compared in the methods that have both. The methods disagree on it if two put it in opposite orders, each by more than any stated margin, and it's otherwise too close to tell if one is within that margin. Signs are counted likewise. A percentage is null where the mean size is within the margin. Agreement between methods doesn't show that they're right.", "quantities": [{"quantity": "the adsorption energy, in eV", "methods_and_checks": ["Plane-wave PAW DFT on slabs in VASP 6.6.1, with no zero-point terms. A learned potential proposed the structures, r²SCAN+rVV10 converged them, and any other method is a single point on those. Where 17 saddles from the same search were set against experiments, mostly for small molecules on silicon and metals, r²SCAN+rVV10's energy from the gas was off by 0.38 eV on average (70% of their mean size), and too low in 16. Against seven measured activation energies of eliminations from silanes, halodisilanes and germanes in the gas, r²SCAN+rVV10 with zero-point terms was off by 0.18 eV on average (8%), and missed our mark on the changes between like reactions (0.28 eV off, or about 100% of their mean size). On those molecules ωB97M-V (7%) and CCSD(T) (5%) met our marks. The highest step of one atom's removal didn't predict the measured activation energies of eight whole etches of Si and SiO₂, and missed our mark. Three of those, all by halogens or their atoms, had a stage for which no path to a stable product was found, and the other five were off by 0.8 eV on average (about 80%). These checks, and any counts of repeated searches, are from calculations in our DFT code, another code. The quickest 26 of 28 steps that were searched afresh in both codes had the same sort of outcome, though in one a search found only a part of the path. Their r²SCAN+rVV10 barriers and other energies differed by a mean 0.018 eV (under 2%), and by at most 0.05 eV but for two reaction energies (0.13 and 0.28 eV), whose searches probably found different products. The other 2 weren't compared. RPBE has no dispersion term, so can put a state that dispersion binds, as it does a large adsorbed molecule, far too high. The methods' agreement is therefore also counted without it."], "members": [{"member": "Br", "note": "Its own record lists a doubt. In its product one of the etchant's halogens bridges two atoms.", "r²SCAN+rVV10": -0.29, "HSE06-D3(BJ)": -0.36, "rev-vdW-DF2": -0.35, "RPBE": 0.08}, {"member": "I", "note": "Its own record lists a doubt. A search for the etchant's first reaction there has a record of its own. In its product one of the etchant's halogens bridges two atoms.", "r²SCAN+rVV10": -0.36, "HSE06-D3(BJ)": -0.49, "rev-vdW-DF2": -0.42, "RPBE": 0.0}], "agreement": {"margin": 0.03, "all methods but RPBE": {"on_each_member's_sign": {"agree": 2, "disagree": 0}, "on_each_pair's_order": {"agree": 1, "disagree": 0}}, "all methods": {"on_each_member's_sign": {"agree": 0, "disagree": 1, "too_close_to_tell": 1}, "on_each_pair's_order": {"agree": 1, "disagree": 0}}, "HSE06-D3(BJ) against r²SCAN+rVV10": {"on_each_member's_sign": {"agree": 2, "disagree": 0}, "on_each_pair's_order": {"agree": 1, "disagree": 0}, "mean_difference": -0.1, "mean_absolute_difference_as_percent_of_the_mean_size": 30.8, "mean_absolute_difference_in_changes_between_members_as_percent_of_their_mean_size": 85.7}, "rev-vdW-DF2 against r²SCAN+rVV10": {"on_each_member's_sign": {"agree": 2, "disagree": 0}, "on_each_pair's_order": {"agree": 1, "disagree": 0}, "mean_difference": -0.06, "mean_absolute_difference_as_percent_of_the_mean_size": 18.5, "mean_absolute_difference_in_changes_between_members_as_percent_of_their_mean_size": 0.0}, "RPBE against r²SCAN+rVV10": {"on_each_member's_sign": {"agree": 0, "disagree": 1, "too_close_to_tell": 1}, "on_each_pair's_order": {"agree": 1, "disagree": 0}, "mean_difference": 0.365, "mean_absolute_difference_as_percent_of_the_mean_size": 112.3, "mean_absolute_difference_in_changes_between_members_as_percent_of_their_mean_size": 14.3}}}]}